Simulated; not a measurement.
{"formula": "FeSe2", "space_group": "Pnnm", "property": "electronic permittivity and Born charges", "method": {"name": "HSE06 perturbation theory, with the ions held, on the structure from r²SCAN", "program": "dft", "known_error": "In our tests of HSE06 on 19 crystals without moments, the electronic permittivity was typically 2% from the measured one, and at worst 35% too low."}, "notes": ["The indices and the reflectance, at normal incidence, hold well below the gap and above the vibrations, and the polarisability is by Clausius and Mossotti's relation. A single permittivity is a mean over directions, and the single index and the reflectance follow from the mean electronic permittivity. The principal indices are listed lowest first, and the birefringence is their spread.", "Tensors have x along a and y in the plane of a and b, and a Born tensor is that of the atom at its site's listed position, with a row for each direction of the field.", "The structure's stability wasn't tested in HSE06."], "caution": "Some of these results are doubtful; see the notes after them.", "structure": {"cell": {"a": 4.783, "b": 5.759, "c": 3.583}, "sites": [["Fe", "2a", 0, 0, 0], ["Se", "4g", 0.2134, 0.3697, 0]], "relaxed_in": "r²SCAN", "starting_structure": "a measured one from the Crystallography Open Database"}, "values": {"electronic_permittivity": 12.1, "refractive_index": 3.47, "principal_refractive_indices": [3.191, 3.49, 3.722], "birefringence": 0.531, "reflectance_below_the_gap": 0.306, "electronic_polarisability_Å3_per_formula_unit": 9.27, "electronic_permittivity_tensor": [[13.9, 0, 0], [0, 12.2, 0], [0, 0, 10.2]], "born_charges_e": [{"site": "Fe", "mean": -2.49, "tensor": [[-2.88, -0.03, 0], [-0.79, -2.91, 0], [0, 0, -1.67]]}, {"site": "Se", "mean": 1.24, "tensor": [[1.44, -0.5, 0], [-0.65, 1.46, 0], [0, 0, 0.84]]}]}, "ground_state": {"method": "r²SCAN", "program": "dft", "energy_above_hull_meV_per_atom": 21, "magnetic_order": "none"}, "notes_on_the_results": {"notes": ["Where the gap without exact exchange is narrow or closed, as it is here, HSE06's electronic permittivity can be far off.", "The remaining notes are on the crystal's structure and ground state.", "At its size, the gap in r²SCAN is typically 20 to 40% too narrow, by our tests, and can be under half the real one."]}, "run_times": {"this_property": ["HSE06 single point (6 atoms, 72 k-points): 17 s on 16 vCPUs (AMD EPYC).", "HSE06 DFPT permittivity and Born charges with their ground state (6 atoms, 72 k-points): 4.8 min on 16 vCPUs (AMD EPYC).", "HSE06 DFPT permittivity and Born charges with their ground state (6 atoms, 400 k-points, 480-point k-mesh for the field's response in a reduced basis, 48-point k-mesh for the exact exchange in that response): 13 min on 32 vCPUs (AMD EPYC).", "r²SCAN DFPT permittivity and Born charges with their ground state (6 atoms, 72 k-points): 69 s on 4 vCPUs (AMD EPYC).", "r²SCAN DFPT permittivity and Born charges with their ground state (6 atoms, 240 k-points, 960-point k-mesh for the field's response in a reduced basis): 2.9 min on 16 vCPUs (Intel Xeon).", "Together these used 9.3 vCPU-hours."]}}